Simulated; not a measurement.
{"fragment": "ring-C6", "formula": "C6", "abbreviations": {"ring-C6": "a ring of bare carbon atoms, C6"}, "face": "tetragonal WSi₂(112)", "about": "Part of a survey of atoms and small clusters of C, B, Si and P, some with N or O, which a precursor or co-reactant might leave in the thermal atomic layer deposition of WSi2 on itself. The slab was cut from the crystal at rev-vdW-DF2's lattice (a = 3.226, c = 7.858 Å), and is 8.4 Å thick, with its lowest 57% of atoms held and Si outermost. In rev-vdW-DF2 it had the lowest surface energy of 19 endings of 9 low-index faces that aren't polar, each in its smallest cell, at chemical potentials midway between those of the film's equilibria with its two neighbouring solids. In rev-vdW-DF2's tests of this slab with Cl, CO and an adatom, a finer k-mesh than the energies' moved an energy of adsorption by up to 0.005 eV (0.3%), a wider cell (where the site was the same) by 0.04 eV (2.4%), and more held layers by 0.09 eV (5.5%), where the percentages are of those energies' mean size. Its outer atoms shift off their symmetric places, in patterns that lie within 0.02 eV a cell of one another. The film is taken to be this form of the crystal, though it may grow in another, or be amorphous.", "method": "Plane-wave PAW DFT. rev-vdW-DF2 made the structures and vibrations, from starts that learned potentials proposed, and r²SCAN+rVV10, optB88-vdW and RPBE are single points on those structures. optB88-vdW is close kin to rev-vdW-DF2, so their agreement shows little, and RPBE has no dispersion, so it binds large fragments too weakly. A star marks what is adsorbed. Each fragment is alone in its cell on a clean face, where a film that grows is crowded and rough. Energies are electronic, with no zero-point energy unless they say so. The slab is W24Si60, with its lowest 48 atoms held, in a cell of 1.24 nm² by 22.5 Å, with a dipole correction. Its k-mesh is 2×2 shifted for structures and 3×3 for energies, which are extrapolated from a Gaussian smearing of 0.2 eV. Each energy had a search for lower electronic states. rev-vdW-DF2's also tested for a magnet, and the other methods have spin only where it found one. Free molecules and solids were relaxed in rev-vdW-DF2 too, in cells and meshes of their own, and each method has one cutoff for them and the slab. Atoms count as bonded within 1.22 times the sum of their covalent radii plus 0.1 Å, and hollows of different stacking aren't told apart. Wavenumbers are with the slab held still, so by the reduced mass the stretch of a bond to one of its atoms is too low, by up to about half where that atom is much the lighter.", "search": "The learned potential PET-MAD relaxed 112 starts, which were made by docking it at random sites. It then tried 96 changes to the lowest. Another learned potential relaxed 144 more starts. DFT relaxed 2 of the proposed structures.", "known_errors": ["Against 9 binding energies of H, O and small molecules on Ru, Rh and Ir, derived from measurements, the mean absolute error was 0.33 eV (29% of the mean size) in rev-vdW-DF2, 0.49 (43%) in r²SCAN+rVV10, 0.33 (29%) in optB88-vdW and 0.29 (25%) in RPBE. In rev-vdW-DF2, all of them were too strong. RPBE's error is mostly that of NH₃ and two alkanes, which it binds too weakly or not at all. In rev-vdW-DF2, 7 differences between them of over 0.2 eV (0.61 on average) were 25% off, and 100% had the right sign. So rev-vdW-DF2 missed our pass mark (0.2 eV and 25%, with differences under 50% off and 85% right in sign). Trends between faces are barely tested. No measured case had a halogen, a precursor or a large ligand, or was on Mo or a compound.", "No measured case had B, Si, P, a bare cluster or a C–C scission, and the error in an energy of formation grows with each atom.", "A random 75 early fragments were searched again, about three times as hard and from another seed. In rev-vdW-DF2 that found a state over 0.1 eV lower (3% of a mean formation energy) in 6 of them, by at most 0.8 eV. The larger ones among them had had about 50 to 65 starts on PET-MAD, where later ones have 112."], "first_starts_that_became_something_else_on_PET-MAD": {"[C]1[C][C]2[C][C]2[C]1*": 8, "chain-C6*": 5}, "formation_energy_eV": {"reaction": "6 CH4(g) → ring-C6* + 12 H2(g)", "rev-vdW-DF2": 11.7, "r²SCAN+rVV10": 12.98, "optB88-vdW": 11.66, "RPBE": 13.57, "range": "1.91 eV, 15% of their mean size (1.32 eV without RPBE)", "signs": "agree"}, "formation_energy_per_atom_eV": {"rev-vdW-DF2": 1.95, "r²SCAN+rVV10": 2.16, "optB88-vdW": 1.94, "RPBE": 2.26}, "in_rev-vdW-DF2": {"bonded": "C to 1 Si (×4); C to 1 W (×2)", "bonds_to_the_slab_Å": {"C1–Si(s)": [1.82], "C2–W(s)": [2.29], "C3–Si(s)": [1.85], "C4–Si(s)": [1.91], "C5–Si(s)": [1.85], "C6–W(s)": [2.29]}, "own_bonds_Å": {"C1–C2": 1.41, "C2–C3": 1.42, "C3–C4": 1.42, "C4–C5": 1.42, "C1–C6": 1.41, "C5–C6": 1.42}, "bader_charge_e": -3.43, "bader_charges_e": {"C1": -0.72, "C2": -0.32, "C3": -0.72, "C4": -0.65, "C5": -0.72, "C6": -0.31}, "work_function_eV": {"clean": 4.63, "with_it": 4.79}, "d_band_centre_of_the_bonded_atoms_when_clean_eV": -0.31, "largest_move_of_a_slab_atom_Å": 0.62, "structure_Å": "C1 0.00 0.00 0.89; C2 0.40 -1.35 0.88; C3 -0.58 -2.33 1.18; C4 -1.95 -1.96 1.22; C5 -2.33 -0.59 1.18; C6 -1.35 0.40 0.87; Si(s) 0.91 0.93 -0.39; W(s) 1.51 -1.70 -1.10; Si(s) 0.04 -3.63 0.03; Si(s) -2.90 -2.91 -0.13; Si(s) -3.64 0.02 0.02; W(s) -1.71 1.50 -1.11"}, "doubts": ["Some of these results are doubtful; see the notes after them."], "notes_on_the_results": {"doubts": ["It moves distant atoms of the slab by up to 0.41 Å, so its energy may include a change of the face itself."]}, "run_times": ["a search for a fragment's poses with the learned potential PET-MAD (90 atoms): 848 s on 16 vCPUs (Intel Xeon).", "relaxations with a learned potential, and not DFT (90 atoms): 30 s on one shared H100.", "rev-vdW-DF2 relaxation of a slab, 3 runs (84 to 90 atoms): 26 to 201 s each on 16 vCPUs (AMD EPYC, Intel Xeon).", "rev-vdW-DF2 single point on a slab, with a search for lower electronic states, 3 runs (84 to 90 atoms): 18 to 300 s each on 16 vCPUs (AMD EPYC).", "r²SCAN+rVV10 single point on a slab, with a search for lower electronic states, 2 runs (84 to 90 atoms): 68 to 109 s each on 16 vCPUs (AMD EPYC).", "optB88-vdW single point on a slab, with a search for lower electronic states, 2 runs (84 to 90 atoms): 23 to 35 s each on 16 vCPUs (AMD EPYC, Intel Xeon).", "RPBE single point on a slab, with a search for lower electronic states, 2 runs (84 to 90 atoms): 18 to 48 s each on 16 vCPUs (AMD EPYC).", "rev-vdW-DF2 force constants of an adsorbate by finite differences in the DFT code (90 atoms): 488 s on 16 vCPUs (AMD EPYC)."]}